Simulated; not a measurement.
{"formula": "Sc5Al2Bi2", "space_group": "Cmce", "property": "plasma frequency and Fermi velocity", "method": {"name": "r²SCAN", "program": "The DFT code and BoltzTraP2 26.3.1", "known_error": "In our tests on 28 metals, its plasma frequencies missed the measured ones by 13% in the median and were mostly too high, most of all in the magnets Fe and FeSn, at 1.7 and 2.6 times the measured."}, "notes": ["BoltzTraP2 interpolated the bands from 232 irreducible k-points. The sums over the Fermi surface are at 300 K, without spin–orbit coupling. The plasma frequency is Drude's, unscreened. All electrons are taken to have one mean free path λ, which isn't calculated. Correlations that make electrons heavier are left out."], "values": {"plasma_frequency_eV": 1.69, "rms_fermi_velocity_1e5_m_per_s": 2.14, "resistivity_times_mean_free_path_1e-16_ohm_m2": 39.3, "lowest_plasma_frequency_eV": 0.79, "highest_plasma_frequency_eV": 2.03, "resistivity_times_mean_free_path_along_best_axis_1e-16_ohm_m2": 26.7, "resistivity_times_mean_free_path_along_worst_axis_1e-16_ohm_m2": 145}, "structure": {"cell": {"a": 14.772, "b": 7.592, "c": 7.591}, "sites": [["Sc", "4a", 0, 0, 0], ["Sc", "16g", 0.1272, 0.1681, 0.3318], ["Al", "8f", 0, 0.1266, 0.6256], ["Bi", "8d", 0.2063, 0, 0]], "relaxed_in": "r²SCAN", "starting_structure": "a calculated one from the Alexandria database"}, "ground_state": {"method": "r²SCAN", "program": "dft", "energy_above_hull_meV_per_atom": 0, "magnetic_order": "none"}, "notes_on_the_results": {"notes": ["The plasma frequency is 2.03 eV along c, 1.96 along b and 0.79 along a, with a root mean square of 1.69. On their own k-mesh, these sums have 0.57 states per eV and atom at the Fermi level.", "The resistivity times λ is 26.7 × 10⁻¹⁶ Ω m² along c, 31.2 along b and 145 along a, with a harmonic mean of 39.3."]}, "run_times": {"this_property": ["r²SCAN single point with band energies, 5 runs (18 atoms, 128 k-points): from 12 s (bands at 42 k-points) to 52 s (bands at 320 k-points) on 16 vCPUs (AMD EPYC), summing to 2.7 min.", "BoltzTraP2, band interpolation and Boltzmann transport, 3 runs (18 atoms, 9 bands): from 2 s (42 irreducible k-points) to 2 s (232 irreducible k-points) on 4 vCPUs (AMD EPYC), summing to 6 s.", "Together these used 44 vCPU-minutes."]}}